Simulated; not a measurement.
{"formula": "AcSnH", "space_group": "Cmcm", "property": "relaxed structure and formation energy", "method": {"name": "r²SCAN", "program": "dft", "known_error": "On compounds other than oxides and halides in our tests, it missed measured formation enthalpies by 0.06 eV per atom and volumes by 1.6% on average."}, "notes": ["A learned potential took the relaxation's first steps, and DFT finished it. No distortion of lower symmetry was looked for, except any that an order of spins or orbitals brings, so the crystal may be unstable against one.", "The values with spin–orbit coupling rest on a further run, with no atom moved. All the others leave it out.", "The hull is built from a list of measured and predicted phases of these elements, in the same method. Most of those were relaxed by a learned potential and then loosely by DFT, which in a few left the potential's cell as it was.", "The states at the Fermi level are averaged over about 0.1 eV.", "The formation energy leaves out zero-point energy, which matters with so much hydrogen.", "The formation energy is relative to fcc Ac, grey Sn and H₂ molecules.", "Our list of phases has no other structure of this formula, so none was compared.", "Actinium has no stable isotope, so this crystal is radioactive."], "values": {"formation_energy_eV_per_atom": -0.796, "energy_above_hull_meV_per_atom": 0, "cohesive_energy_eV_per_atom": 3.84, "band_gap_eV": 0.0, "states_at_fermi_level_per_eV_per_atom": 0.21, "unenhanced_sommerfeld_coefficient_mJ_per_K2_per_mol_of_atoms": 0.49, "density_g_per_cm3": 8.17, "volume_Å3_per_atom": 23.48, "magnetic_order": "none", "formation_energy_with_spin_orbit_eV_per_atom": -0.796, "band_gap_with_spin_orbit_eV": 0.0, "states_at_fermi_level_with_spin_orbit_per_eV_per_atom": 0.2, "dimensions_of_bonding": 3, "is_polar": false, "nearest_neighbours_Å": {"Ac–H": 2.63, "Sn–Sn": 2.88}, "neighbours": {"Ac": "4 H (2 at 2.63 and 2 at 2.66 Å), 7 Sn (4 at 3.48, 1 at 3.64 and 2 at 3.73 Å) and 4 Ac at 4.13 Å", "Sn": "2 Sn at 2.88 Å (105° apart) and 7 Ac (4 at 3.48, 1 at 3.64 and 2 at 3.73 Å)", "H": "4 Ac (2 at 2.63 and 2 at 2.66 Å) [HAc₄ tetrahedron, angles 103 to 128°]"}, "lowest_mixture_of_other_formulas": [{"formula": "Ac2Sn3", "space_group": "P-1", "share_of_atoms": 0.556, "formation_energy_eV_per_atom": -0.778, "structure_is_by_analogy": true}, {"formula": "AcH3", "space_group": "Fm-3m", "share_of_atoms": 0.444, "formation_energy_eV_per_atom": -0.675, "structure_is_from": "the Materials Project"}], "energy_above_that_mixture_meV_per_atom": -64}, "structure": {"cell": {"a": 4.722, "b": 13.069, "c": 4.565}, "sites": [["Ac", "4c", 0, 0.1542, 0.25], ["Sn", "4c", 0, 0.4328, 0.25], ["H", "4c", 0, 0.742, 0.25]], "relaxed_in": "r²SCAN", "before_relaxation": {"source": "a calculated one from the Alexandria database", "space_group": "Cmcm", "cell": {"a": 4.675, "b": 12.945, "c": 4.607}, "sites": [["Ac", "4c", 0, 0.1547, 0.25], ["Sn", "4c", 0, 0.4318, 0.25], ["H", "4c", 0, 0.7434, 0.25]]}}, "notes_on_the_results": {"notes": ["Through its 4 H, Ac shares edges with 4 Ac, and corners with 4 Ac (Ac–H–Ac 119 to 128°). That count leaves out Sn.", "The relaxed crystal is itself among the listed phases, one from Alexandria.", "No lower state came from starting with parallel spins.", "Its electrons could fill whole bands, but these overlap the next by at least 0.84 eV."]}, "run_times": {"relaxation_and_ground_state": ["The learned potential PET-MAD, first guess at the structure, which DFT may not use (6 atoms): 13 s on 4 vCPUs (Intel Xeon).", "r²SCAN single point, 5 runs (6 atoms): from 15 s (216 k-points, light settings) to 65 s (216 k-points, spin-polarised, light settings) on 4 vCPUs (Intel Xeon), summing to 3.0 min.", "r²SCAN relaxation (6 atoms, 256 k-points, 7 steps): 2.0 min on 4 vCPUs (Intel Xeon).", "r²SCAN relaxation (6 atoms, 648 k-points, 5 steps): 51 s on 16 vCPUs (Intel Xeon).", "r²SCAN single point with band energies (6 atoms, 336 k-points, bands at 257 k-points): 13 s on 16 vCPUs (Intel Xeon).", "r²SCAN single point with density of states (6 atoms, 189 k-points, 1,512-point k-mesh for the density of states): 52 s on 4 vCPUs (Intel Xeon).", "r²SCAN+SOC single point with density of states (6 atoms, 189 k-points, 1,512-point k-mesh for the density of states): 87 s on 16 vCPUs (Intel Xeon).", "Together these used 64 vCPU-minutes."]}}